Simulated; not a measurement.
{"formula": "Ba4SnTe5", "space_group": "I4", "property": "electric field gradients and quadrupole couplings", "method": {"name": "r²SCAN+rVV10", "program": "dft", "known_error": "In our tests on 74 crystals, 83 quadrupole couplings of various elements lay typically 10% from the measured ones, and within 25% four times in five, though small ones can be far off."}, "notes": ["The gradients are for atoms at rest. Vzz is the tensor's principal value of largest size. A coupling is the size of eQVzz/h, for the isotope's tabulated quadrupole moment Q (Stone, IAEA, INDC(NDS)-0833, 2021). A site's number counts its element's sites in the structure's order.", "Spin–orbit coupling is left out, which can move the gradients at and beside Sn and Te. In our tests it moved some heavy elements' by next to nothing, and Bi's in Bi₂Se₃ by over half.", "The remaining notes are on the crystal's structure and ground state.", "The gap in r²SCAN+rVV10 is typically 20 to 30% too narrow, by our tests.", "With spin–orbit coupling a gap in r²SCAN+rVV10 is usually too narrow, so it needn't be nearer the real one than the gap without."], "caution": "Some of these results are doubtful; see the notes after them.", "structure": {"cell": {"a": 10.909, "c": 6.965}, "sites": [["Ba", "8c", 0.098, 0.2999, 0], ["Sn", "2a", 0, 0, 0.471], ["Te", "2a", 0, 0, 0.0463], ["Te", "8c", 0.0964, 0.2888, 0.4989]], "relaxed_in": "r²SCAN+rVV10", "starting_structure": "a calculated one from the Alexandria database"}, "values": {"sites": {"Ba": {"Vzz_1e21_V_per_m2": -1.63, "asymmetry": 1.0, "isotope": "137Ba", "quadrupole_coupling_size_MHz": 9.28, "highest_NQR_line_MHz": 5.35}, "Sn": {"Vzz_1e21_V_per_m2": -10.8, "asymmetry": 0.0}, "Te1": {"Vzz_1e21_V_per_m2": 30.9, "asymmetry": 0.0}, "Te2": {"Vzz_1e21_V_per_m2": 14.3, "asymmetry": 0.04}}}, "ground_state": {"method": "r²SCAN+rVV10", "program": "dft", "energy_above_hull_meV_per_atom": 34, "magnetic_order": "none"}, "notes_on_the_results": {"notes": ["Where the asymmetry is near 1, Vzz's sign and axis say little."]}, "run_times": {"this_property": ["r²SCAN+rVV10 single point with electric field gradients (10 atoms, 96 k-points): 36 s on 4 vCPUs (AMD EPYC)."]}}